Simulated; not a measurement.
{"formula": "Si3N4", "space_group": "P31c", "property": "a dopant's or impurity's charge states, levels and formation energy", "of": {"defect": "B on N's site", "site": ["N", "2a", 0, 0, 0.2929]}, "series": ["Guests on N's site in Si3N4 (P31c)", "B on N's site in different crystals"], "results": {"r²SCAN": {"method": {"name": "r²SCAN supercell at one k-point, searched from several starting structures in PBEsol, corrected for its size, and set against HSE06's band edges, with the energies of the states that are stable or nearly so from a larger supercell of 168 atoms", "program": "VASP 6.6.1 for the supercells and the alignment of the band edges, and our DFT code for the host's permittivities, gap in HSE06 and competing phases, with our own scripts for the search, the relaxations and the size correction", "known_error": "As it's run here, against 16 measured levels of s and p elements on a site (12 in Si or Ge), this method was 0.09 eV off on average, or 7% of the gap (34% at worst), where guessing mid-gap is 31% off. That passed our mark. It gave no value for 2 more. The tests of the method as it's run here weren't blind: the calculation, and our rules for which values count, were refined after results on those cases had been seen, though nothing was fitted to them. Formation energies were checked only for 8 interstitial 3d metals in Si, and were 0.43 eV (16%) from measured ones on average, and mostly too low.", "formation_energies": "They are VASP's, all lowered by 0.14 eV, which is our DFT code's difference from it on single points at a charge of 0, each with its own elements. That is because VASP's PAW files here are lighter."}, "values": {"host_band_gap_in_HSE06_eV": 6.13, "stable_charges": [2, 1, 0, -1, -2], "transition_levels": [{"charges": "+2/+1", "above_valence_band_eV": 0.13, "below_conduction_band_eV": 6.0}, {"charges": "+1/0", "above_valence_band_eV": 0.75, "below_conduction_band_eV": 5.38}, {"charges": "0/-1", "above_valence_band_eV": 3.92, "below_conduction_band_eV": 2.21}, {"charges": "-1/-2", "above_valence_band_eV": 5.03, "below_conduction_band_eV": 1.1}], "formation_energy_with_fermi_level_at_valence_band_top_eV": {"+2": 1.51, "+1": 1.64, "0": 2.39, "-1": 6.31, "-2": 11.35}, "formation_energy_with_fermi_level_in_mid_gap_eV": 2.39, "growth_for_these_energies": {"favours_the_defect": "most", "chemical_potentials_from_elements_at_0_K_eV": {"B": -0.52, "N": -2.23}, "in_equilibrium_with": ["elemental Si", "solid BN from the Materials Project"]}, "unpaired_electrons": {"+2": 2, "+1": 1, "0": 0, "-1": 1, "-2": 0}, "capture_of_a_carrier": {"charge_before": -1, "captures": "hole", "zero_phonon_line_eV": 3.92, "relaxation_energy_eV": 1.15, "mean_phonon_energy_meV": 67, "huang_rhys_factor": 17.3, "classical_barrier_to_nonradiative_capture_eV": 1.67, "emission_peak_if_radiative_eV": 2.77, "emission_width_at_300_K_eV": 0.7}}, "bader_charges": {"method": "Bader's partition of r²SCAN's density in our DFT code, on VASP's structures and spins, in units of e. They are usually much smaller than formal charges.", "by_the_cell's_charge": {"+2": {"guest": -0.68, "atom_that_it_replaces": -2.42, "nearest_neighbours": [{"element": "N", "count": 1, "mean_charge": -2.38, "in_the_perfect_crystal": -2.42}]}, "+1": {"guest": -1.23, "atom_that_it_replaces": -2.42, "nearest_neighbours": [{"element": "Si", "count": 1, "mean_charge": 3.04, "in_the_perfect_crystal": 3.22}, {"element": "N", "count": 1, "mean_charge": -2.35, "in_the_perfect_crystal": -2.42}]}, "0": {"guest": -1.8, "atom_that_it_replaces": -2.42, "nearest_neighbours": [{"element": "Si", "count": 3, "mean_charge": 3.0, "in_the_perfect_crystal": 3.22}, {"element": "N", "count": 1, "mean_charge": -2.33, "in_the_perfect_crystal": -2.42}]}, "−1": {"guest": -2.57, "atom_that_it_replaces": -2.42, "nearest_neighbours": [{"element": "Si", "count": 3, "mean_charge": 3.02, "in_the_perfect_crystal": 3.22}]}, "−2": {"guest": -3.05, "atom_that_it_replaces": -2.42, "nearest_neighbours": [{"element": "Si", "count": 3, "mean_charge": 2.98, "in_the_perfect_crystal": 3.22}]}}}, "second_code": {"method": "Our DFT code repeated the stable states in r²SCAN as single points on VASP's structures and spins, with its own PAW files and its own energies of the elements. It then searched each for a lower electronic state, with the spin free and the atoms held. The structures, the band edges, any change in a larger supercell and any hydrogen-like estimate are taken from the first calculation, so those aren't checked.", "levels_above_valence_band": {"(+2/+1)": {"VASP_eV": 0.13, "dft_eV": 0.15, "difference_as_percent_of_the_gap": 0.3}, "(+1/0)": {"VASP_eV": 0.75, "dft_eV": 0.75, "difference_as_percent_of_the_gap": 0.0}, "(0/−1)": {"VASP_eV": 3.92, "dft_eV": 3.93, "difference_as_percent_of_the_gap": 0.1}, "(−1/−2)": {"VASP_eV": 5.03, "dft_eV": 5.0, "difference_as_percent_of_the_gap": -0.6}}, "formation_energy_from_the_elements_in_mid_gap": {"VASP_eV": 4.24, "dft_eV": 4.1, "difference_as_percent": -3.3}, "search_by_charge": {"+2": "It found no state more than 0.05 eV lower.", "+1": "It found no state more than 0.05 eV lower.", "0": "It found no state more than 0.05 eV lower.", "−1": "It found no state more than 0.05 eV lower.", "−2": "It found no state more than 0.05 eV lower."}}, "g0w0": {"method": "Our DFT code ran G₀W₀ from r²SCAN, without spin–orbit coupling, on the host's own cell, with a k-mesh of 3×2×2, and on the defect's closed shells, with the supercell's 84 sites and one k-point. A closed shell's quasiparticle gives the level with the atoms held, and our own code corrects that for the cell's size, taking its charge as a point. VASP's energy of the relaxation that follows is added where an electron leaves, and subtracted where one arrives. A level that takes several electrons at once is the mean of its steps. These levels weren't converged in the cell's size or checked against measurements, and a d or f level can depend strongly on the functional from which G₀W₀ starts.", "host's_gap_eV": 6.94, "levels": {"(+1/0)": {"r²SCAN's_level_as_percent_of_HSE06's_gap": 12, "G₀W₀'s_level_above_its_valence_band_eV": 0.7, "as_percent_of_its_gap": 10, "steps": [{"from_charge": 0, "to_charge": 1, "G₀W₀'s_level_with_the_atoms_held_eV": 0.16, "r²SCAN's_relaxation_energy_eV": 0.53, "change_in_a_larger_supercell_eV": 0.01}]}, "(0/−1)": {"r²SCAN's_level_as_percent_of_HSE06's_gap": 64, "G₀W₀'s_level_above_its_valence_band_eV": 4.38, "as_percent_of_its_gap": 63, "steps": [{"from_charge": 0, "to_charge": -1, "G₀W₀'s_level_with_the_atoms_held_eV": 6.74, "r²SCAN's_relaxation_energy_eV": 2.27, "change_in_a_larger_supercell_eV": -0.09}]}, "(−1/−2)": {"r²SCAN's_level_as_percent_of_HSE06's_gap": 82, "G₀W₀'s_level_above_its_valence_band_eV": 5.29, "as_percent_of_its_gap": 76, "steps": [{"from_charge": -2, "to_charge": -1, "G₀W₀'s_level_with_the_atoms_held_eV": 4.57, "r²SCAN's_relaxation_energy_eV": 0.7, "change_in_a_larger_supercell_eV": 0.01}]}}}}, "HSE06": {"method": {"name": "HSE06 supercell at one k-point, with the atoms relaxed from where r²SCAN left them after a search in PBEsol, and corrected for its size, with r²SCAN's changes of energy in a larger supercell of 168 atoms", "program": "Our DFT code, after the semilocal runs in VASP 6.6.1, with our own scripts for the search, the relaxations and the size correction", "known_error": "As it's run here, against 18 measured levels of s and p elements on a site (13 in Si or Ge), this method was 0.08 eV off on average, or 9% of the gap (36% at worst), and mostly too high, where guessing mid-gap is 32% off. That passed our mark. The tests of the method as it's run here weren't blind: the calculation, and our rules for which values count, were refined after results on those cases had been seen, though nothing was fitted to them."}, "values": {"host_band_gap_eV": 6.13, "stable_charges": [1, 0, -1, -2], "transition_levels": [{"charges": "+1/0", "above_valence_band_eV": 0.53, "below_conduction_band_eV": 5.61}, {"charges": "0/-1", "above_valence_band_eV": 4.02, "below_conduction_band_eV": 2.11}, {"charges": "-1/-2", "above_valence_band_eV": 4.84, "below_conduction_band_eV": 1.29}], "capture_of_a_carrier": {"charge_before": -1, "captures": "hole", "zero_phonon_line_eV": 4.02, "relaxation_energy_eV": 1.37, "mean_phonon_energy_meV": 66, "huang_rhys_factor": 20.7, "classical_barrier_to_nonradiative_capture_eV": 1.28, "emission_peak_if_radiative_eV": 2.65, "emission_width_at_300_K_eV": 0.77}}}, "DD-RSH-CAM": {"method": {"name": "DD-RSH-CAM supercell at one k-point, with the atoms relaxed from where r²SCAN left them after a search in PBEsol, and corrected for its size, with r²SCAN's changes of energy in a larger supercell of 168 atoms", "program": "Our DFT code, after the semilocal runs in VASP 6.6.1, with our own scripts for the search, the relaxations and the size correction", "known_error": "As it's run here, against 16 measured levels of s and p elements on a site (13 in Si or Ge), this method was 0.10 eV off on average, or 10% of the gap (42% at worst), and mostly too high, where guessing mid-gap is 31% off. That passed our mark. It gave no value for 2 more. The tests of the method as it's run here weren't blind: the calculation, and our rules for which values count, were refined after results on those cases had been seen, though nothing was fitted to them."}, "values": {"host_band_gap_eV": 7.26, "stable_charges": [2, 1, 0, -1, -2], "transition_levels": [{"charges": "+2/+1", "above_valence_band_eV": 0.57, "below_conduction_band_eV": 6.69}, {"charges": "+1/0", "above_valence_band_eV": 1.16, "below_conduction_band_eV": 6.1}, {"charges": "0/-1", "above_valence_band_eV": 4.67, "below_conduction_band_eV": 2.59}, {"charges": "-1/-2", "above_valence_band_eV": 5.6, "below_conduction_band_eV": 1.66}], "capture_of_a_carrier": {"charge_before": -1, "captures": "hole", "zero_phonon_line_eV": 4.67, "relaxation_energy_eV": 1.29, "mean_phonon_energy_meV": 69, "huang_rhys_factor": 18.7, "classical_barrier_to_nonradiative_capture_eV": 2.2, "emission_peak_if_radiative_eV": 3.38, "emission_width_at_300_K_eV": 0.75}}}}, "agreement": "The functionals r²SCAN, HSE06 and DD-RSH-CAM agree that this defect can turn positive (a donor level) or negative (an acceptor level), but not on its charges: in r²SCAN and DD-RSH-CAM it is stable at a charge of +2, +1, 0, −1 and −2; in HSE06 at +1, 0, −1 and −2. A level counts here however deep it is, and needn't dope the crystal. Of the levels that can be compared, (+1/0) differs most: r²SCAN, HSE06 and DD-RSH-CAM put it 12%, 9% and 16% of the way up their gaps, and differ by 7% of the gap. These results aren't independent: the hybrids start from r²SCAN's structures and spins, or from each other's, and try no other charge, and r²SCAN takes HSE06's band edges.", "formation_energy_from_the_elements_in_mid_gap": {"about": "The guest comes from its element at 0 K, and any atom that it replaces returns to its own, so no compound limits their chemical potentials. The Fermi level is in the middle of HSE06's gap, and each method has its own lowest charge there. The elements have r²SCAN's structures and magnetic orders in each method, but for weak moments and moves worth under 0.05 eV, and any change that r²SCAN found in a larger supercell is added in each. Unless it's noted otherwise, the r²SCAN and rev-vdW-DF2 values are VASP's, shifted by our DFT code's difference from it on single points in r²SCAN. The HSE06 value comes from the same code and supercells as its levels, with no dispersion forces. The rev-vdW-DF2 value comes from single points in VASP on r²SCAN's structures and spins, at each charge within 0.5 eV of the lowest in r²SCAN. HSE06's and rev-vdW-DF2's formation energies haven't been checked against measurements.", "r²SCAN": {"program": "VASP, shifted towards our DFT code", "charge": 0, "energy_eV": 4.1}, "HSE06": {"program": "our DFT code", "charge": 0, "energy_eV": 3.83, "by_charge_with_fermi_level_at_valence_band_top_eV": {"+1": 3.3, "0": 3.83, "−1": 7.85, "−2": 12.69}}, "rev-vdW-DF2": {"program": "VASP, shifted towards our DFT code", "charge": 0, "energy_eV": 3.81}, "agreement": {"on_the_sign": "they agree", "spread_eV": 0.29, "spread_as_percent_of_the_mean_size": 7}}, "explaining_quantities": {"about": "These are for the first supercell, and the charges that came out stable, except those whose energy is only an estimate. Each functional relaxes from the last one's structure, and stops once it's predicted to gain under 8 meV more (16 in r²SCAN, after its first step), so distances may be a few hundredths of an Å off its own minimum, or still the last one's. One k-point can split bonds that should be equal, by as much as 6% for a soft centre in a narrow gap, and so a splitting of that size doesn't show a real distortion. A guest's move off its site may be false too. Orbitals are Kohn–Sham ones at the supercell's one k-point, which misses the band edges, and count from that functional's own valence-band top with no correction for the cell's charge, so they aren't transition levels. The nearest atoms needn't all be bonded.", "host_band_edges_on_r²SCAN's_structure_with_the_mean_potentials_aligned": {"r²SCAN": {"valence_band_top_eV": 0.0, "conduction_band_bottom_eV": 5.33}, "HSE06": {"valence_band_top_eV": -0.71, "conduction_band_bottom_eV": 5.42}}, "host_static_permittivity_in_r²SCAN_principal_values": [7.6, 7.8, 7.8], "r²SCAN": {"moments_and_shares": "within VASP's atomic spheres", "nearest_atoms_of_the_replaced_atom_Å": {"Si": [1.73, 1.73, 1.73]}, "by_charge": {"+2": {"nearest_atoms_Å": {"N": [1.58], "Si": [2.08, 2.08]}, "guest_off_its_site_Å": 0.8, "largest_move_of_a_host_atom_Å": 0.43, "the_cell's_moment_μB": 2, "moment_on_the_guest_μB": 0.47, "highest_filled_orbital": {"eV": -0.42, "percent_on_the_guest": 0}, "lowest_empty_orbital": {"eV": 0.4, "percent_on_the_guest": 30}}, "+1": {"nearest_atoms_Å": {"N": [1.64], "Si": [1.95, 2.02, 2.03]}, "guest_off_its_site_Å": 0.71, "largest_move_of_a_host_atom_Å": 0.46, "the_cell's_moment_μB": 1, "moment_on_the_guest_μB": 0.24, "highest_filled_orbital": {"eV": -0.13, "percent_on_the_guest": 26}, "lowest_empty_orbital": {"eV": 0.63, "percent_on_the_guest": 31}}, "0": {"nearest_atoms_Å": {"N": [1.72], "Si": [1.93, 1.93, 1.93]}, "guest_off_its_site_Å": 0.62, "largest_move_of_a_host_atom_Å": 0.47, "the_cell's_moment_μB": 0, "highest_filled_orbital": {"eV": 0.12, "percent_on_the_guest": 28}, "lowest_empty_orbital": {"eV": 5.07, "percent_on_the_guest": 18}}, "-1": {"nearest_atoms_Å": {"Si": [1.84, 1.84, 1.84]}, "guest_off_its_site_Å": 0.05, "largest_move_of_a_host_atom_Å": 0.17, "the_cell's_moment_μB": 1, "moment_on_the_guest_μB": 0.32, "highest_filled_orbital": {"eV": 2.5, "percent_on_the_guest": 55}, "lowest_empty_orbital": {"eV": 4.13, "percent_on_the_guest": 47}}, "-2": {"nearest_atoms_Å": {"Si": [1.78, 1.78, 1.78]}, "guest_off_its_site_Å": 0.05, "largest_move_of_a_host_atom_Å": 0.17, "the_cell's_moment_μB": 0, "highest_filled_orbital": {"eV": 3.38, "percent_on_the_guest": 49}, "lowest_empty_orbital": {"eV": 5.65, "percent_on_the_guest": 0}}}}, "HSE06": {"moments_and_shares": "Hirshfeld's and Voronoi's, in our DFT code", "nearest_atoms_of_the_replaced_atom_Å": {"Si": [1.73, 1.73, 1.73]}, "by_charge": {"+1": {"nearest_atoms_Å": {"N": [1.64], "Si": [1.94, 2.02, 2.04]}, "guest_off_its_site_Å": 0.73, "largest_move_of_a_host_atom_Å": 0.45, "the_cell's_moment_μB": 1, "moment_on_the_guest_μB": 0.29, "highest_filled_orbital": {"eV": -0.1, "percent_on_the_guest": 26}, "lowest_empty_orbital": {"eV": 1.39, "percent_on_the_guest": 33}}, "0": {"nearest_atoms_Å": {"N": [1.72], "Si": [1.93, 1.93, 1.93]}, "guest_off_its_site_Å": 0.63, "largest_move_of_a_host_atom_Å": 0.46, "the_cell's_moment_μB": 0, "highest_filled_orbital": {"eV": 0.14, "percent_on_the_guest": 28}, "lowest_empty_orbital": {"eV": 5.93, "percent_on_the_guest": 18}}, "-1": {"nearest_atoms_Å": {"Si": [1.84, 1.84, 1.84]}, "guest_off_its_site_Å": 0.04, "largest_move_of_a_host_atom_Å": 0.17, "the_cell's_moment_μB": 1, "moment_on_the_guest_μB": 0.4, "highest_filled_orbital": {"eV": 2.73, "percent_on_the_guest": 49}, "lowest_empty_orbital": {"eV": 4.89, "percent_on_the_guest": 42}}, "-2": {"nearest_atoms_Å": {"Si": [1.79, 1.78, 1.79]}, "guest_off_its_site_Å": 0.04, "largest_move_of_a_host_atom_Å": 0.17, "the_cell's_moment_μB": 0, "highest_filled_orbital": {"eV": 3.53, "percent_on_the_guest": 45}, "lowest_empty_orbital": {"eV": 6.42, "percent_on_the_guest": 2}}}}, "DD-RSH-CAM": {"moments_and_shares": "Hirshfeld's and Voronoi's, in our DFT code", "nearest_atoms_of_the_replaced_atom_Å": {"Si": [1.73, 1.73, 1.73]}, "by_charge": {"+2": {"nearest_atoms_Å": {"N": [1.55], "Si": [2.11, 2.11]}, "guest_off_its_site_Å": 0.83, "largest_move_of_a_host_atom_Å": 0.43, "the_cell's_moment_μB": 2, "moment_on_the_guest_μB": 0.62, "highest_filled_orbital": {"eV": -0.42, "percent_on_the_guest": 0}, "lowest_empty_orbital": {"eV": 2.42, "percent_on_the_guest": 35}}, "+1": {"nearest_atoms_Å": {"N": [1.63], "Si": [1.96, 2.03]}, "guest_off_its_site_Å": 0.73, "largest_move_of_a_host_atom_Å": 0.45, "the_cell's_moment_μB": 1, "moment_on_the_guest_μB": 0.31, "highest_filled_orbital": {"eV": 0.08, "percent_on_the_guest": 29}, "lowest_empty_orbital": {"eV": 2.58, "percent_on_the_guest": 34}}, "0": {"nearest_atoms_Å": {"N": [1.73], "Si": [1.94, 1.94, 1.94]}, "guest_off_its_site_Å": 0.63, "largest_move_of_a_host_atom_Å": 0.46, "the_cell's_moment_μB": 0, "highest_filled_orbital": {"eV": 0.3, "percent_on_the_guest": 30}, "lowest_empty_orbital": {"eV": 7.07, "percent_on_the_guest": 17}}, "-1": {"nearest_atoms_Å": {"Si": [1.85, 1.85, 1.85]}, "guest_off_its_site_Å": 0.04, "largest_move_of_a_host_atom_Å": 0.17, "the_cell's_moment_μB": 1, "moment_on_the_guest_μB": 0.41, "highest_filled_orbital": {"eV": 3.01, "percent_on_the_guest": 50}, "lowest_empty_orbital": {"eV": 6.12, "percent_on_the_guest": 41}}, "-2": {"nearest_atoms_Å": {"Si": [1.79, 1.79, 1.79]}, "guest_off_its_site_Å": 0.04, "largest_move_of_a_host_atom_Å": 0.17, "the_cell's_moment_μB": 0, "highest_filled_orbital": {"eV": 3.88, "percent_on_the_guest": 45}, "lowest_empty_orbital": {"eV": 7.56, "percent_on_the_guest": 2}}}}}, "structure": {"host": {"relaxed_in": "r²SCAN", "relaxed_by": "our DFT code", "cell": {"a": 7.753, "c": 5.62}, "sites": [["Si", "6c", 0.082, 0.5124, 0], ["Si", "6c", 0.0863, 0.8328, 0.2922], ["N", "2a", 0, 0, 0.2929], ["N", "2b", "1/3", "2/3", 0.9444], ["N", "6c", 0.0034, 0.6852, 0.0387], ["N", "6c", 0.0456, 0.3902, 0.2727]], "starting_structure": "a calculated one from the Materials Project"}, "defect_in_r²SCAN": {"supercell_vectors_Å": [[3.876, -6.714, 5.62], [-7.753, 0.0, 5.62], [-3.876, -6.714, -5.62]], "the_16_nearest_atoms_from_the_guest_by_charge_Å": {"+2": [["N", 0.0, 0.0, 1.58], ["Si", 1.49, -1.23, -0.75], ["Si", 0.32, 1.91, -0.75], ["Si", -1.81, -0.68, -0.75], ["N", 1.3, -2.21, 0.63], ["N", -2.57, -0.02, 0.63], ["N", 1.27, 2.24, 0.62], ["Si", -1.71, 0.61, 1.97], ["Si", 1.38, 1.18, 1.97], ["Si", 0.32, -1.79, 1.97], ["N", 2.94, -0.33, -0.91], ["N", -1.18, 2.71, -0.91], ["N", -1.76, -2.38, -0.91], ["N", 1.27, -2.13, -2.2], ["N", 1.21, 2.16, -2.19], ["N", -2.48, -0.03, -2.19]], "+1": [["N", 0.01, -0.05, 1.64], ["Si", 0.3, 1.82, -0.63], ["Si", -1.74, -0.77, -0.66], ["Si", 1.43, -1.28, -0.66], ["N", -2.55, -0.1, 0.7], ["N", 1.28, 2.23, 0.73], ["Si", -1.69, 0.54, 2.04], ["Si", 1.38, 1.13, 2.04], ["N", 1.33, -2.29, 0.72], ["Si", 0.34, -1.82, 2.04], ["N", 2.92, -0.4, -0.82], ["N", -1.17, 2.71, -0.82], ["N", -1.77, -2.48, -0.83], ["N", 1.21, 2.12, -2.09], ["N", -2.45, -0.12, -2.1], ["N", 1.28, -2.2, -2.11]], "0": [["N", 0.0, 0.0, 1.72], ["Si", -1.72, -0.67, -0.55], ["Si", 1.44, -1.16, -0.55], ["Si", 0.28, 1.83, -0.55], ["N", -2.61, -0.05, 0.8], ["N", 1.36, -2.23, 0.81], ["N", 1.26, 2.29, 0.81], ["Si", -1.69, 0.59, 2.1], ["Si", 1.35, 1.18, 2.1], ["Si", 0.34, -1.76, 2.1], ["N", -1.81, -2.4, -0.74], ["N", -1.18, 2.77, -0.74], ["N", 2.99, -0.36, -0.74], ["N", 1.29, -2.12, -2.01], ["N", -2.48, -0.06, -2.01], ["N", 1.19, 2.18, -2.01]], "-1": [["Si", -1.72, -0.64, -0.03], ["Si", 1.42, -1.17, -0.03], ["Si", 0.3, 1.81, -0.03], ["N", 0.0, 0.0, 2.71], ["N", 0.0, 0.0, -2.82], ["N", -2.56, -0.04, 1.37], ["N", 1.24, 2.23, 1.37], ["N", 1.31, -2.19, 1.37], ["N", -2.52, -0.04, -1.48], ["N", 1.3, -2.16, -1.48], ["N", 1.22, 2.21, -1.48], ["N", 2.99, -0.39, -0.15], ["N", -1.15, 2.78, -0.15], ["N", -1.83, -2.39, -0.15], ["Si", -1.64, 0.56, 2.71], ["Si", 1.31, 1.14, 2.71]], "-2": [["Si", 1.37, -1.14, -0.03], ["Si", 0.29, 1.76, -0.03], ["Si", -1.67, -0.62, -0.03], ["N", 0.0, 0.0, 2.85], ["N", 1.24, 2.25, 1.38], ["N", 1.33, -2.2, 1.38], ["N", -2.57, -0.05, 1.38], ["N", 0.0, 0.0, -2.93], ["N", 1.23, 2.22, -1.48], ["N", 1.31, -2.17, -1.48], ["N", -2.54, -0.04, -1.47], ["N", 2.98, -0.4, -0.14], ["N", -1.15, 2.78, -0.14], ["N", -1.84, -2.38, -0.14], ["Si", 1.29, 1.14, 2.71], ["Si", 0.34, -1.69, 2.71]]}}}, "notes": {"on all the methods": ["Charges from +2 to −2 were calculated, in a supercell of 84 atoms whose images lie 9.6 Å apart. There, at one mean-value k-point, away from Γ, VASP relaxed 192 defect structures with PBEsol, and then, with r²SCAN, the best at each charge that the defect held. A relaxation stops, often at its first step in the second functional, once it is predicted to gain under 4 meV more in the first or 8 meV in the second (16 after its first step), and that gain is counted. One that runs out of steps may have up to 50 meV left. The size correction (after Kumagai and Oba) uses a static permittivity of 7.6 to 7.8 by axis. Of the structures in PBEsol, 44 began from random distortions on the reported site, at charges of +2, +1, 0, −1 and −2. Where PBEsol left other forms near the best there, the lowest few were relaxed in r²SCAN too. Last, four in PBEsol began from the best structure of a nearby charge. That stage found no clearly lower state that is counted. Each of three sites of N had its own search through the charges. The numbers here are for the site N1, on which the defect costs least in r²SCAN, to within 0.05 eV, at a charge of 0. Of the four sites that N has, only three were calculated.", "The levels on the other sites are only for information, and are from r²SCAN's energies in the first supercell, counted from HSE06's valence-band top. On N3 it costs 1.33 eV more in mid-gap, and has (+4/0) at 0.87 eV; (0/−1) at 2.76 eV; (−1/−2) at 4.33 eV. On N4 it costs 1.07 eV more in mid-gap, and has (+4/+2) at 0.61 eV; (+2/+1) at 0.62 eV; (+1/0) at 0.62 eV; (0/−1) at 2.82 eV; (−1/−2) at 4.65 eV.", "Only the nearest neighbours are listed, so longer bonds may be left out.", "An element's sites are numbered in the order in which the structure lists them.", "Every value leaves out spin–orbit coupling, which in r²SCAN hardly changes the host's gap.", "The host was relaxed with its symmetry kept. On a coarser k-mesh that both codes took, VASP's gap with the supercell's PAW files differs from our DFT code's in HSE06 by +0.006 eV (+0.1%), and in DD-RSH-CAM by +0.043 eV (+0.6%). The conduction-band bottom is set by our DFT code's gap, so depths below it from VASP's cells would change by as much against VASP's own.", "DD-RSH-CAM's share of exact exchange comes from the electronic permittivity in r²SCAN, and wasn't made self-consistent. Fitted to the screening in the random-phase approximation on r²SCAN's bands, its inverse range is 1.46 Å⁻¹.", "The search can still miss a lower structure. In 91 settled defects of a random sample, twelve further random starting structures at each charge that they held lowered the least energy at some Fermi level by over 0.1 eV in 11, in r²SCAN's first supercell. The median of those falls was 0.4 eV (17% of the gap), and the largest 1.9 eV. Counting unstable charges too, 27 of 424 states fell by over 0.1 eV. This record's values include no such further random structures.", "To scale any error here, 0.1 eV is 1.6% of this crystal's gap in HSE06. The tests and other runs of ours that the methods' notes cite mostly used earlier builds of the programs."], "on r²SCAN": ["Aligned by the mean electrostatic potential, HSE06's valence-band top lies 0.71 eV below r²SCAN's, and its conduction-band bottom 0.09 eV above r²SCAN's, whose gap is 5.33 eV with the supercell's settings. Unless it is said below, a deep level stays put while those edges move, so its depth changes by that edge's shift.", "With r²SCAN, VASP also relaxed the states that are stable or nearly so in a larger supercell, of 168 atoms whose images lie 13.4 Å apart, and corrected them likewise. That changed their energies by +0.09 eV at +2, +0.11 eV at +1, +0.12 eV at 0, +0.03 eV at −1 and +0.04 eV at −2. The results include those changes, while the structures and the relaxation that follows a capture are the first cell's. Any other charge takes the change of the nearest one that was repeated. Counting from the valence-band top, the first cell alone gave (+2/+1) at 0.11 eV; (+1/0) at 0.74 eV; (0/−1) at 4.01 eV; (−1/−2) at 5.02 eV. A still larger cell might move the formation energy by up to as much again, either way.", "At a charge of −2, it has 3 Si at 1.78 Å, where N had 3 Si at 1.73 Å. At a charge of −1, with one unpaired electron and 60% of the atoms' spin on one B, it has 3 Si at 1.84 Å, where N had 3 Si at 1.73 Å. At a charge of 0, it has 1 N at 1.72 Å and 3 Si at 1.93 Å, where N had 3 Si at 1.73 Å, and lies 0.6 Å off the site. At a charge of +1, with one unpaired electron and 35% of the atoms' spin on one B, it has 1 N at 1.64 Å and 1 Si at 1.95 Å, where N had 3 Si at 1.73 Å (of which 2 Si are now 2.02 Å away), and lies 0.7 Å off the site. At a charge of +2, with two unpaired electrons and 36% of the atoms' spin on one B, it has 1 N at 1.58 Å, where N had 3 Si at 1.73 Å (of which 3 Si are now 2.08 Å away), and lies 0.8 Å off the site.", "At a charge of −1 the defect can capture a hole from the valence-band top, which frees 3.92 eV. The atoms then move, by 2.8 amu^½ Å in mass-weighted distance, and give 1.15 eV to phonons, so the emission peaks at 2.77 eV. Of that relaxation, 0.23 eV is the correction for the cell's size, mostly for the ions' polarisation beyond it. The motion and its forces are only those within the cell. By the forces that set off that motion, the phonons' mean energy is 67 meV, and so the Huang–Rhys factor is 17. That makes the band 0.65 eV wide at half its height in the cold, and 0.70 eV at 300 K. The two states' parabolas cross 1.7 eV up, which is the classical barrier to capture without light. Any error in HSE06's gap passes into these energies. Stiff modes rule the phonons' mean energy, so the Huang–Rhys factor is a lower bound. The hole is taken from its band's edge, though by this method it first traps itself in this crystal, by perhaps 0.29 eV, which would lower the zero-phonon line by as much. In our tests of an earlier version of this method in GaN, emission peaks were 0.15 to 0.9 eV too low, or 4 to 26% of its gap.", "That near the valence-band top, and at so high a charge, (+2/+1) may not lie in the gap at all, given the error of the correction for the cell's size.", "N₂ is taken as no richer than at 1000 K and 1 bar, and all else is at 0 K. With the Fermi level less than 0.46 eV below the conduction-band bottom its energy is below zero, so it would form until it had pushed the Fermi level back.", "The level (+2/+1) lies inside r²SCAN's own valence band, and would leave the gap if it moved with that edge to HSE06's. By this method, the last hole at a charge of +2 is bound hardly more deeply, if at all, than one that traps itself in the perfect crystal, which gains perhaps 0.29 eV with its self-interaction avoided. So it may belong or pass to the host, and that charge may not be stable. HSE06 often makes so wide a gap too narrow, by a few tenths of an eV or, in the widest, by over 2 eV, so levels may lie further from one edge or both than is given, and one just inside the true gap may be missed. The edges' error also passes into the formation energies of charged states, and of those with a shallow or localised carrier.", "The chemical potentials rest on energies at 0 K in r²SCAN, by our DFT code, of the elements, the host and any competing phases, each relaxed within its symmetry and searched for lower magnetic states in small cells. Those phases were picked from lists of known and predicted crystals by earlier calculations and learned potentials' estimates, so one may have been missed. Unmeasured cells that seem to be only the host with a little of the guest weren't counted."], "on HSE06": ["Our DFT code then relaxed the perfect cell and five of the defect's structures in HSE06, on the same lattice. The perfect cell's atoms moved by up to 0.01 Å, which gained 0.01 eV, and the defect's structures were given the same moves beforehand. The valence-band top and the gap of 6.13 eV are HSE06's by our DFT code for the crystal's own cell, whose atoms were relaxed likewise, but on a k-mesh and with its symmetry kept. That hardly changed the gap.", "At each structure's end our DFT code searched for a lower electronic state, with the net spin free. The atoms were held in that search, so it can miss a state that is lower only once they have moved. For the states that count it found none more than 0.03 eV lower.", "With r²SCAN, VASP also relaxed the states that are stable or nearly so in a larger supercell, of 168 atoms whose images lie 13.4 Å apart, and corrected them likewise. That changed their energies by +0.09 eV at +2, +0.11 eV at +1, +0.12 eV at 0, +0.03 eV at −1 and +0.04 eV at −2. HSE06 wasn't run in that cell, and its energies at those charges are given the same changes. Any other charge takes the change of the nearest one that was repeated.", "As the Fermi level rises through the gap, the defect's charge goes from +1 to 0, then −1, then −2. (+1/0) lies 0.53 eV above the valence-band top and 5.61 eV below the conduction-band bottom. (0/−1) lies 4.02 eV above the valence-band top and 2.11 eV below the conduction-band bottom. (−1/−2) lies 4.84 eV above the valence-band top and 1.29 eV below the conduction-band bottom.", "Counting from the valence-band top, the study from r²SCAN's energies, in the same gap, has (+2/+1) at 0.13 eV; (+1/0) at 0.75 eV; (0/−1) at 3.92 eV; (−1/−2) at 5.03 eV.", "At a charge of −2, it has 3 Si at 1.79 Å, where N had 3 Si at 1.73 Å. At a charge of −1, with one unpaired electron and 41% of the atoms' spin on one B, it has 3 Si at 1.84 Å, where N had 3 Si at 1.73 Å. At a charge of 0, it has 1 N at 1.72 Å and 3 Si at 1.93 Å, where N had 3 Si at 1.73 Å, and lies 0.6 Å off the site. At a charge of +1, with one unpaired electron and 56% of the atoms' spin on one B and two Si, it has 1 N at 1.64 Å and 1 Si at 1.94 Å, where N had 3 Si at 1.73 Å (of which 2 Si are now 2.03 Å away), and lies 0.7 Å off the site.", "The defect's own relaxation in HSE06 gained 0.02 eV at +2, 0.01 eV at +1, 0.00 eV at 0, 0.00 eV at −1 and 0.00 eV at −2.", "At a charge of −1 the defect can capture a hole from the valence-band top, which frees 4.02 eV. The atoms then move, by 2.8 amu^½ Å in mass-weighted distance, and give 1.37 eV to phonons, so the emission peaks at 2.65 eV. Of that relaxation, 0.23 eV is the correction for the cell's size, mostly for the ions' polarisation beyond it. The motion and its forces are only those within the cell. By the forces that set off that motion, the phonons' mean energy is 66 meV, and so the Huang–Rhys factor is 21. That makes the band 0.71 eV wide at half its height in the cold, and 0.77 eV at 300 K. The two states' parabolas cross 1.3 eV up, which is the classical barrier to capture without light. Any error in HSE06's gap passes into these energies. Stiff modes rule the phonons' mean energy, so the Huang–Rhys factor is a lower bound. This hybrid's light, as it's calculated here, wasn't checked against measurement.", "HSE06 often makes so wide a gap too narrow, by a few tenths of an eV or, in the widest, by over 2 eV, so levels may lie further from one edge or both than is given, and one just inside the true gap may be missed."], "on DD-RSH-CAM": ["Our DFT code then relaxed the perfect cell and five of the defect's structures in DD-RSH-CAM, on the same lattice. The perfect cell's atoms moved by up to 0.02 Å, which gained 0.04 eV, and the defect's structures were given the same moves beforehand. The valence-band top and the gap of 7.26 eV are DD-RSH-CAM's by our DFT code for the crystal's own cell, whose atoms were relaxed likewise, but on a k-mesh and with its symmetry kept. That widened the gap by 0.02 eV. DD-RSH-CAM's share of exact exchange falls from 100% at short range to 25% at long range, which is the inverse of the crystal's electronic permittivity, and is half way between at 0.3 Å.", "At each structure's end our DFT code searched for a lower electronic state, with the net spin free. The atoms were held in that search, so it can miss a state that is lower only once they have moved. For the states that count it found none more than 0.03 eV lower.", "With r²SCAN, VASP also relaxed the states that are stable or nearly so in a larger supercell, of 168 atoms whose images lie 13.4 Å apart, and corrected them likewise. That changed their energies by +0.09 eV at +2, +0.11 eV at +1, +0.12 eV at 0, +0.03 eV at −1 and +0.04 eV at −2. DD-RSH-CAM wasn't run in that cell, and its energies at those charges are given the same changes. Any other charge takes the change of the nearest one that was repeated.", "As the Fermi level rises through the gap, the defect's charge goes from +2 to +1, then 0, then −1, then −2. (+2/+1) lies 0.57 eV above the valence-band top and 6.69 eV below the conduction-band bottom. (+1/0) lies 1.16 eV above the valence-band top and 6.10 eV below the conduction-band bottom. (0/−1) lies 4.67 eV above the valence-band top and 2.59 eV below the conduction-band bottom. (−1/−2) lies 5.60 eV above the valence-band top and 1.66 eV below the conduction-band bottom.", "Counting from the valence-band top, the study from r²SCAN's energies, in HSE06's gap of 6.1 eV, has (+2/+1) at 0.13 eV; (+1/0) at 0.75 eV; (0/−1) at 3.92 eV; (−1/−2) at 5.03 eV. That puts (+2/+1) 6.00 eV, (+1/0) 5.38 eV, (0/−1) 2.21 eV and (−1/−2) 1.10 eV below HSE06's conduction-band bottom.", "At a charge of −2, it has 3 Si at 1.79 Å, where N had 3 Si at 1.73 Å. At a charge of −1, with one unpaired electron and 41% of the atoms' spin on one B, it has 3 Si at 1.85 Å, where N had 3 Si at 1.73 Å. At a charge of 0, it has 1 N at 1.73 Å and 3 Si at 1.94 Å, where N had 3 Si at 1.73 Å, and lies 0.6 Å off the site. At a charge of +1, with one unpaired electron and 58% of the atoms' spin on one B and two Si, it has 1 N at 1.63 Å and 1 Si at 1.96 Å, where N had 3 Si at 1.73 Å (of which 2 Si are now 2.03 to 2.06 Å away), and lies 0.7 Å off the site. At a charge of +2, with two unpaired electrons and 31% of the atoms' spin on one B, it has 1 N at 1.55 Å, where N had 3 Si at 1.73 Å (of which 3 Si are now 2.11 Å away), and lies 0.8 Å off the site.", "The defect's own relaxation in DD-RSH-CAM gained 0.05 eV at +2, 0.02 eV at +1, 0.01 eV at 0, 0.01 eV at −1 and 0.01 eV at −2.", "At a charge of −1 the defect can capture a hole from the valence-band top, which frees 4.67 eV. The atoms then move, by 2.8 amu^½ Å in mass-weighted distance, and give 1.29 eV to phonons, so the emission peaks at 3.38 eV. Of that relaxation, 0.24 eV is the correction for the cell's size, mostly for the ions' polarisation beyond it. The motion and its forces are only those within the cell. By the forces that set off that motion, the phonons' mean energy is 69 meV, and so the Huang–Rhys factor is 19. That makes the band 0.70 eV wide at half its height in the cold, and 0.75 eV at 300 K. The two states' parabolas cross 2.2 eV up, which is the classical barrier to capture without light. Any error in DD-RSH-CAM's gap passes into these energies. Stiff modes rule the phonons' mean energy, so the Huang–Rhys factor is a lower bound. This hybrid's light, as it's calculated here, wasn't checked against measurement.", "In the study in r²SCAN, the last hole at a charge of +2 is bound hardly more deeply, if at all, than one that traps itself in the perfect crystal, which gains perhaps 0.29 eV with its self-interaction avoided. So it may belong or pass to the host, and that charge may not be stable."]}, "run_times": ["HSE06 single point, with a search for lower states, in our DFT code, 2 runs (84 atoms): 182 to 224 s each on 8 vCPUs (AMD EPYC, Intel Xeon).", "HSE06 relaxation, with a search for lower states, in our DFT code (84 atoms): 9 s on one H200.", "HSE06 band edges of the host in our DFT code (28 atoms): 16 s on 16 vCPUs (AMD EPYC).", "HSE06 relaxation of the host's own cell in our DFT code (28 atoms): 45 s on 8 vCPUs (AMD EPYC).", "HSE06 band edges of the host in our DFT code (28 atoms): 135 s on 8 vCPUs (Intel Xeon).", "HSE06 relaxation, with a search for lower states, in our DFT code, 5 runs (84 atoms): 326 to 654 s each on 8 vCPUs (AMD EPYC, Intel Xeon).", "DD-RSH-CAM single point, with a search for lower states, in our DFT code, 2 runs (84 atoms): 237 to 316 s each on 8 vCPUs (AMD EPYC, Intel Xeon).", "DD-RSH-CAM relaxation, with a search for lower states, in our DFT code (84 atoms): 12 s on one H200.", "DD-RSH-CAM band edges of the host in our DFT code (28 atoms): 34 s on 16 vCPUs (AMD EPYC).", "DD-RSH-CAM relaxation of the host's own cell in our DFT code (28 atoms): 90 s on 8 vCPUs (AMD EPYC).", "DD-RSH-CAM band edges of the host in our DFT code (28 atoms): 92 s on 8 vCPUs (AMD EPYC).", "DD-RSH-CAM relaxation, with a search for lower states, in our DFT code, 5 runs (84 atoms): 567 to 649 s each on 8 vCPUs (AMD EPYC, Intel Xeon).", "HSE06 single point of a reference in our DFT code, 2 runs (2 to 12 atoms): 8 to 19 s each on 8 vCPUs (AMD EPYC).", "r²SCAN single point, with a search for lower states, in our DFT code, 6 runs (84 atoms): 33 to 135 s each on 8 vCPUs (AMD EPYC, Intel Xeon).", "r²SCAN single point of a reference in our DFT code, 2 runs (2 to 12 atoms): 3 s each on 8 vCPUs (AMD EPYC).", "G₀W₀ of the host in our DFT code (28 atoms): 11 s on 16 vCPUs (AMD EPYC).", "G₀W₀ of a doped supercell in our DFT code, 2 runs (84 atoms): 49 to 51 s each on 16 vCPUs (Intel Xeon)."]}